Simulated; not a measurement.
{"formula": "Zr2Co", "space_group": "I4/mcm", "property": "relaxed structure and ground state", "method": {"name": "optB86b-vdW", "program": "VASP 6.6.1", "in_general": "The crystal is relaxed with density functional theory in VASP, a plane-wave PAW code, using optB86b-vdW, a nonlocal van der Waals functional, with spin. DFT starts from a learned potential's guess (PET-MAD or PET-OMat) where that lies near the starting structure, and from the starting structure too where the guess goes far. A few collinear magnetic orders are tried wherever a moment survives, and the relaxation keeps the starting symmetry unless such an order lowers it. All this is at 0 K, for perfectly ordered crystals, without zero-point energy, spin–orbit coupling or a Hubbard U. VASP gives the energies, forces and stresses, and our own optimiser moves the atoms and the cell, with the stress corrected for the finite cutoff."}, "values": {"volume_Å3_per_atom": 17.95, "density_g_per_cm3": 7.44, "formation_energy_eV_per_atom": -0.287, "band_gap_eV": 0.0, "magnetic_order": "none"}, "structure": {"cell": {"a": 6.287, "c": 5.452}, "sites": [["Zr", "8h", 0.1706, 0.6706, 0], ["Co", "4a", 0, 0, 0.25]], "relaxed_in": "optB86b-vdW", "starting_structure": "a measured one from the Crystallography Open Database", "before_relaxation": {"space_group": "I4/mcm", "cell": {"a": 6.364, "c": 5.518}, "sites": [["Zr", "8h", 0.1704, 0.6704, 0], ["Co", "4a", 0, 0, 0.25]]}}, "measured": ["Measured at an unlisted temperature: a = 6.364 Å and c = 5.518 Å (Havinga et al., Journal of the Less-Common Metals 27, 169, 1972; COD 1524514). The relaxed volume is 3.6% smaller. In the measured cell, the relaxed fractional coordinates put every atom within 0.01 Å of its measured place."], "notes_on_the_results": {"notes": ["Relaxed Zr₂Co: space group I4/mcm, 6 atoms in the primitive cell, 17.95 Å³ per atom, 7.44 g/cm³", "Neighbours: Zr has 4 Co at 2.70 Å and 11 Zr at 3.03 to 3.47 Å. Co has 8 Zr at 2.70 Å and 2 Co at 2.73 Å.", "Formation energy: −0.287 eV per atom, from hcp Zr (space group P6_3/mmc) and ferromagnetic hcp Co (space group P6_3/mmc).", "Magnetism: no moments. No lower state came from starting with parallel or opposed spins.", "Band gap (optB86b-vdW): none, so it is a metal. The density of states at the Fermi level, averaged over about 0.1 eV, is 1.33 per eV per atom."]}, "run_times": {"this_calculation": ["VASP, optB86b-vdW single point, 11 runs: from 32 s (6 atoms, 45 k-points, spin-polarised, light settings) to 6.7 min (12 atoms, 108 k-points, spin-polarised, light settings) on 16 vCPUs, summing to 23 min.", "The learned potential PET-OMat, finite-difference Hessian to precondition DFT's relaxation, 2 runs (6 atoms): 6 to 7 s each on 4 vCPUs (AMD EPYC).", "VASP, optB86b-vdW relaxation, 2 runs (6 atoms, 4 steps): 3.3 min (192 k-points) and 4.9 min (8×8×8 k-mesh) on 16 vCPUs.", "VASP, optB86b-vdW single point with band energies (6 atoms, 8×8×8 k-mesh, bands at 106 k-points): 2.0 min on 16 vCPUs (AMD EPYC).", "Together these used 8.9 vCPU-hours."]}}